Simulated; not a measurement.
{"formula": "ScAuIn", "space_group": "P6_3/mmc", "property": "Mössbauer parameters", "of": {"nucleus": "197Au"}, "method": {"name": "r²SCAN", "program": "dft", "known_error": "Those of linear gold(I) were 11 to 38% too small, and those of square-planar gold(III) up to 1.9 mm/s off, most of all where the measured one is near zero."}, "notes": ["Spin–orbit coupling is left out, which can move the gradients at and beside Au and In. In our tests it moved some heavy elements' by next to nothing, and Bi's in Bi₂Se₃ by over half.", "The line was fitted to shifts from −1.47 to +2.45 mm/s, so one outside that range may be further off."], "caution": "The crystal's structure or ground state is in some doubt; see the notes after the results.", "values": {"sites": {"Au": {"isomer_shift_mm_per_s": null, "quadrupole_splitting_mm_per_s": -0.67, "Vzz_1e21_V_per_m2": -6.31, "asymmetry": 0, "Vzz_axis": "along c (towards a neighbouring Sc)"}}}, "structure": {"cell": {"a": 4.81, "c": 6.038}, "sites": [["Sc", "2c", "1/3", "2/3", 0.25], ["Au", "2d", "1/3", "2/3", 0.75], ["In", "2a", 0, 0, 0]], "relaxed_in": "r²SCAN", "starting_structure": "a calculated one from the Alexandria database"}, "ground_state": {"method": "r²SCAN", "program": "dft", "energy_above_hull_meV_per_atom": 55, "magnetic_order": "none"}, "notes_on_the_results": {"notes": ["The parameters are for atoms at rest. Velocities are for the γ ray of 77.3 keV. The splitting has the sign of eQVzz, for the ground level's tabulated quadrupole moment Q of +547 mb (Stone, IAEA, INDC(NDS)-0833, 2021).", "At Au the isomer shift comes out as +5.52 mm/s.", "At Au, a coarser mesh of k-points changes the quadrupole splitting by 0.04 mm/s.", "By Löwdin's projections in the DFT code, Au's d orbitals hold 9.58 electrons, and dxy + dx²−y² − (dxz + dyz)/2 − dz² is −0.04, with z along the axis of Vzz. These counts move charge from anions to cations, so they compare only between sites with like neighbours, and to about 0.03 electron. A positive imbalance makes Vzz more positive, but uneven p orbitals, which aren't counted, often outweigh it.", "The isomer shift is against a source in Pt, from the density at the nucleus by a straight line that is fitted to the measured shifts of 12 sites. It misses those by nearly a fifth of their range, so the shift isn't given as a value.", "The remaining notes are on the crystal's structure and ground state.", "The crystal lies 55 meV per atom above another structure of this formula, one built by analogy with a form of ScAuAl, in space group P-62c."]}, "run_times": {"this_property": ["r²SCAN single point with electric field gradients (6 atoms, 4,046 k-points): 58 s on 4 vCPUs (Intel Xeon).", "r²SCAN single point with electric field gradients on a coarser k-mesh as a check (6 atoms, 1,859 k-points): 21 s on 4 vCPUs (Intel Xeon).", "r²SCAN single point (6 atoms, 800 k-points): 7 s on 4 vCPUs (AMD EPYC).", "Together these used 5.7 vCPU-minutes."]}}